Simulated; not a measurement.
{"formula": "KSmHP3O10", "space_group": "P-1", "property": "lattice thermal conductivity", "of": {"temperature_K": 300}, "method": {"name": "the phonons' Boltzmann equation with three-phonon, four-phonon and isotope scattering, and wave-like tunnelling between branches, on forces from r²SCAN", "program": "Our DFT code, phono3py 4.13 and FourPhonon 1.3, with our own scripts for the force constants", "known_error": "In our test of r²SCAN near 300 K on 44 crystals that are bonded in three dimensions, it lay typically 13% above single crystals' measured values and 50% above polycrystals', and one in ten was off by a factor of 2. None of those was a metal or a magnet, or held hydrogen."}, "notes": ["The crystal is taken as perfectly ordered, and any mixing of its elements on one kind of site, as in a solid solution, would usually lower the conductivity, and greatly if their masses differ widely.", "The conductivity is a mean over directions, for the perfect lattice as it is at 0 K, whether or not that survives to this temperature.", "The force constants were fitted to the forces in 142 randomly displaced supercells, with Born charges found by perturbation theory in our DFT code with r²SCAN.", "The strongest bonds set the cubic forces' share, which says little of a loosely held atom.", "The carriers' medians are weighted by the heat that each mode carries, and that of the free path needn't be the product of the other two. These medians follow whichever modes still carry the heat, so more scattering can raise them.", "The carriers' speed along a direction is only its part that way, and the figures that name no direction are of the mean.", "Branches are counted from the lowest at each wavevector.", "The phonons' mesh has 175 wavevectors, and a listed mode's share of the heat is that of all its equivalent wavevectors together. The modes nearest Γ also stand for the longer waves that the mesh misses, so their shares, and those of the lowest frequencies, depend on the mesh. The four-phonon rates are sampled at random, so the lifetime and share of a mode that is scattered mostly that way can be far off.", "Tunnelling between branches is in the conductivity, and is left out of the shares of the heat and of the medians.", "The 4f levels of Sm, which scatter phonons and hold heat in a real crystal, are left out.", "Hydrogen's zero-point motion is large, and its effect on the force constants is left out. In our test, r²SCAN gave LiH 1.5 times its measured conductivity, and NaH 3 times a pressed pellet's.", "Wavevectors q are in the reciprocal axes of the conventional cell.", "Our tests of these vibrations against measurement had no crystal with a partly filled 4f shell in the core.", "The remaining notes are on the crystal's structure and ground state.", "Sm is calculated as trivalent, with its 4f electrons held in the core, so their moment and levels are left out. Its PAW file is pslibrary's, regenerated with an added f projector that was set by agreement with VASP.", "Sm's empty 4f level may really lie below the conduction band, and narrow the gap.", "The gap in r²SCAN is usually too narrow, unless a real 4f level lies inside it."], "structure": {"cell": {"a": 6.961, "b": 7.729, "c": 8.563, "alpha": 73.49, "beta": 73.52, "gamma": 82.51}, "sites": [["K", "2i", 0.2076, 0.2181, 0.038], ["Sm", "2i", 0.2253, 0.1292, 0.5117], ["H", "2i", 0.3137, 0.6974, 0.0792], ["P", "2i", 0.1467, 0.5385, 0.639], ["P", "2i", 0.3286, 0.7291, 0.8152], ["P", "2i", 0.3296, 0.8082, 0.3412], ["O", "2i", 0.0421, 0.3455, 0.3358], ["O", "2i", 0.1348, 0.9277, 0.3699], ["O", "2i", 0.1345, 0.3387, 0.6759], ["O", "2i", 0.1938, 0.891, 0.7622], ["O", "2i", 0.2571, 0.6415, 0.009], ["O", "2i", 0.278, 0.6024, 0.4489], ["O", "2i", 0.2831, 0.564, 0.7514], ["O", "2i", 0.4173, 0.8003, 0.1626], ["O", "2i", 0.4498, 0.2475, 0.2427], ["O", "2i", 0.4644, 0.869, 0.426]], "relaxed_in": "r²SCAN", "starting_structure": "a calculated one from the Materials Project"}, "values": {"conductivity_W_per_m_K": 1.3, "conductivity_by_axis_W_per_m_K": {"a": 1.7, "b": 1.2, "c": 1.2}, "principal_conductivities_W_per_m_K": [0.81, 1.4, 1.7], "isotopically_pure_conductivity_W_per_m_K": 1.3, "conductivity_in_100_nm_grains_W_per_m_K": 1.1, "conductivity_by_axis_within_one_100_nm_grain_W_per_m_K": {"a": 1.3, "b": 1.0, "c": 1.1}, "frequency_below_which_heat_is_carried_in_100_nm_grains_cm-1": {"50%": 44, "90%": 207}, "percent_of_heat_by_the_lowest_three_branches_in_100_nm_grains": 68, "lattice_thermal_diffusivity_mm2_per_s": 0.66, "isochoric_heat_capacity_MJ_per_m3_K": 1.97, "heat_carriers": {"median_free_path_nm": 23, "median_speed_km_per_s": 2.5, "median_lifetime_ps": 7.6, "percent_of_heat_capacity_that_carries_half_the_heat": 0.4}, "heat_carriers_along_the_best_direction": {"median_speed_km_per_s": 2.2, "median_lifetime_ps": 6.4, "percent_of_heat_capacity_that_carries_half_the_heat": 0.25}, "heat_carriers_along_the_worst_direction": {"median_speed_km_per_s": 1.4, "median_lifetime_ps": 7.7, "percent_of_heat_capacity_that_carries_half_the_heat": 0.31}, "frequency_below_which_heat_is_carried_cm-1": {"50%": 41, "90%": 170}, "percent_of_heat_by_frequency_cm-1": {"0 to 50": 69, "50 to 100": 15, "100 to 150": 5, "150 to 200": 3, "200 to 250": 2, "250 to 300": 1, "300 to 350": 1, "350 to 400": 0, "over 400": 5}, "percent_of_heat_by_branch": {"1": 22, "2": 31, "3": 22, "4": 1, "5": 2, "6": 3, "7 to 96": 20}, "modes_that_carry_the_most_heat": [{"branch": 2, "at": "q = (1/7, 0, 0)", "equivalent_wavevectors": 2, "frequency_cm-1": 20, "speed_km_per_s": 2.8, "lifetime_ps": 40, "percent_of_heat": 5.3}, {"branch": 2, "at": "q = (0, 1/5, 0)", "equivalent_wavevectors": 2, "frequency_cm-1": 25, "speed_km_per_s": 2.9, "lifetime_ps": 27, "percent_of_heat": 5.2}, {"branch": 3, "at": "q = (1/7, 0, 0)", "equivalent_wavevectors": 2, "frequency_cm-1": 41, "speed_km_per_s": 5.5, "lifetime_ps": 10, "percent_of_heat": 5.1}, {"branch": 3, "at": "q = (0, 1/5, 0)", "equivalent_wavevectors": 2, "frequency_cm-1": 34, "speed_km_per_s": 3.6, "lifetime_ps": 14, "percent_of_heat": 3.9}, {"branch": 3, "at": "q = (0, 0, 1/5)", "equivalent_wavevectors": 2, "frequency_cm-1": 38, "speed_km_per_s": 4.0, "lifetime_ps": 9.6, "percent_of_heat": 3.1}, {"branch": 2, "at": "q = (1/7, 0, 1/5)", "equivalent_wavevectors": 2, "frequency_cm-1": 31, "speed_km_per_s": 3.0, "lifetime_ps": 15, "percent_of_heat": 2.6}, {"branch": 3, "at": "q = (1/7, 1/5, 0)", "equivalent_wavevectors": 2, "frequency_cm-1": 47, "speed_km_per_s": 4.2, "lifetime_ps": 7.8, "percent_of_heat": 2.5}, {"branch": 1, "at": "q = (0, 1/5, 1/5)", "equivalent_wavevectors": 2, "frequency_cm-1": 26, "speed_km_per_s": 2.4, "lifetime_ps": 21, "percent_of_heat": 2.5}], "heat_capacity_weighted_anharmonic_linewidth_percent_of_frequency": 3.3, "cubic_forces_at_classical_thermal_displacements_percent_of_harmonic": 13, "four_phonon_percent_of_heat_carrying_phonons_scattering": 15, "tunnelling_percent_of_conductivity": 23}, "ground_state": {"method": "r²SCAN", "program": "our DFT code", "energy_above_hull_meV_per_atom": 0, "magnetic_order_without_4f_moments": "none"}, "notes_on_the_results": {"notes": ["The direction of the lowest principal value lies 35° from the normal to a and b.", "The conductivity would be 17% higher without four-phonon scattering, and unchanged in the relaxation-time approximation.", "Our own correction for the longest sound waves, which phono3py's mesh samples poorly, gives 17% of the conductivity.", "The grains' walls are taken to scatter every phonon. The conductivity in grains includes 0.29 W/(m K) of tunnelling, which was calculated again with the walls' scattering added to the modes' widths. The values by axis within one grain include tunnelling.", "Tunnelling isn't calculated again for the mean values without four-phonon scattering and with one isotope of each element, but is held at 0.29 W/(m K).", "By the fitted force constants, the lowest optical mode at Γ is 58 cm⁻¹, moving the atoms mostly along b, with 90% of its kinetic energy on K; and the lowest mode of the waves that double the cell, at q = (0, 0, 1/2), is 31 cm⁻¹, with 40% of its kinetic energy on Sm, 37% on O and 22% on P. Under 40 cm⁻¹ the fit can be off by tens of cm⁻¹, and can hide a weak instability. A mode can be low because its atoms are heavy, so these shares needn't show which atom is held most loosely.", "A separate calculation of its harmonic spectrum, by frozen waves, found no imaginary mode at its own wavevectors."]}, "run_times": {"this_property": ["Drawing of randomly displaced supercells: 8 s on 4 vCPUs (Intel Xeon).", "Our DFT code, r²SCAN single point, 146 runs: from 8 s (96 atoms, 4 k-points) to 48 s (160 atoms, 4 k-points) on 16 vCPUs, summing to 41 min.", "Our DFT code, r²SCAN DFPT permittivity and Born charges with their ground state (32 atoms, 24 k-points): 2.0 min on 16 vCPUs (AMD EPYC).", "phono3py and FourPhonon, phonon Boltzmann transport with three-phonon scattering and randomly sampled four-phonon processes, after a fit of force constants to given forces (32 atoms, 175 three-phonon q-points): 45 min on 32 vCPUs (AMD EPYC).", "Together these used 36 vCPU-hours."]}}